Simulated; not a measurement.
{"formula": "CsIn2Sn2Cl7", "space_group": "Imm2", "property": "spin–orbit splittings at the band edges", "method": {"name": "r²SCAN with spin–orbit coupling", "program": "dft", "known_error": "In our tests on 11 semiconductors with no atom heavier than tellurium, r²SCAN's split-off energies were typically 5% under the measured ones (in Carrier and Wei, arXiv:cond-mat/0403409), while its gaps are usually too narrow, and its spin splittings have had only one test against measurement (Sakano et al., arXiv:1205.3005)."}, "notes": ["The bands, and so the gap, were made self-consistent with spin–orbit coupling, with no atom moved.", "Coordinates of k are in the reciprocal axes of the conventional cell.", "The remaining notes are on the crystal's structure and ground state.", "The gap of a halide in r²SCAN+rVV10 is typically 25 to 35% too narrow, by our tests.", "With spin–orbit coupling a gap in r²SCAN+rVV10 is usually too narrow, so it needn't be nearer the real one than the gap without."], "values": {"r²SCAN_gap_without_the_coupling_eV": 1.9, "r²SCAN_gap_with_the_coupling_eV": 1.76, "valence_top_at": "zone-boundary point k = (0.5, 0.5, 0.5)", "conduction_bottom_at": "zone-boundary point k = (0.5, 0.5, 0.5)", "valence_spin_splitting_meV": 13, "conduction_spin_splitting_meV": 190}, "structure": {"cell": {"a": 5.577, "b": 22.961, "c": 6.158}, "sites": [["Cs", "2a", 0, 0, 0], ["In", "4d", 0, 0.2843, 0.4065], ["Sn", "4d", 0, 0.3851, 0.0082], ["Cl", "2b", 0, 0.5, 0.1013], ["Cl", "4d", 0, 0.1142, 0.4983], ["Cl", "4d", 0, 0.2633, 0.8582], ["Cl", "4d", 0, 0.4093, 0.6058]], "relaxed_in": "r²SCAN+rVV10", "starting_structure": "a calculated one from the Alexandria database"}, "ground_state": {"method": "r²SCAN+rVV10", "program": "dft", "energy_above_hull_meV_per_atom": 104, "magnetic_order": "none"}, "notes_on_the_results": {"notes": ["Without the coupling, neither edge is a threefold level that lies clear of the other bands, so no split-off energy is given.", "Spins at the valence edge: the band's two branches lie 13 meV apart, with their spins along [0 0 1]. The edge is a valley away from the k-points at which time reversal makes them meet, so it has no linear coefficient. Of such points the band comes nearest to the edge at the zone-boundary point k = (0.5, 0, 0.5), 6.0 meV lower, near which its branches part by 2αk, with α of 0.09 eV Å roughly along [2 0 1], 0.07 along [0 1 0], and next to nothing at right angles to both.", "Spins at the conduction edge: the band's two branches lie 188 meV apart, with their spins along [0 0 1]. The edge is a valley away from the k-points at which time reversal makes them meet, so it has no linear coefficient. Of such points the band comes nearest to the edge at the zone-boundary point k = (0.5, 0, 0.5), 98 meV higher, near which its branches part by 2αk, with α of 1.35 eV Å along [0 1 0], 1.08 roughly along [3 0 −1], and next to nothing at right angles to both."]}, "run_times": {"this_property": ["r²SCAN single point, 2 runs (12 atoms): 15 s (25 k-points) and 32 s (100 k-points) on 4 vCPUs (Intel Xeon).", "r²SCAN single point with band energies (12 atoms, 25 k-points, bands at 49 k-points): 14 s on 16 vCPUs (Intel Xeon).", "r²SCAN single point with band energies, 2 runs (12 atoms, 25 k-points): 28 s (bands at 15 k-points) and 29 s (bands at 19 k-points) on 4 vCPUs (Intel Xeon).", "r²SCAN+SOC single point with band energies (12 atoms, 25 k-points, with a search for the band edges over many further k-points): 53 s on 16 vCPUs (Intel Xeon).", "Together these used 25 vCPU-minutes."]}}